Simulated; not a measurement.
{"formula": "Y2NiAlO6", "space_group": "P2_1/c", "property": "surface energy and band edges", "of": {"face": "(0 0 1)", "terminations": ["half a plane of O, with NiAl at 0.35 Å beneath it as cut", "half a plane of O, with Y2O2 at 1.48 Å beneath it as cut"]}, "method": {"name": "r²SCAN+U (U = 2.4 eV on Ni) on a slab, with HSE06 for the band edges that are marked so", "program": "dft", "known_error": "Magnets with a gap are untested, and on ten faces of other crystals ionisation energies were on average 0.8 eV too low in r²SCAN and 0.4 eV off in HSE06, and up to 1.7 and 1.1 too low. No slab in those tests had a U."}, "notes": ["The slab was started in the crystal's magnetic order, and no other was tried at the face.", "The moments are sizes, for each element's outermost atoms, however deep those lie. Each is within a sphere whose radius is about 0.4 of its atom's shortest bond, so a change in that bond at the face changes the value by that alone.", "The cut leaves half of one plane on each side, and a face that ends in a whole plane can have very different values.", "The slab's two sides differ, so its energy and stress are their means, and any pair of numbers is in the order of the terminations.", "The slab is bare and stoichiometric. A learned potential (PET-OMat) chose its cut and starting positions, from which r²SCAN+U relaxed it, with its middle held. A reconstruction may have been missed.", "The remaining notes are on the crystal's structure and ground state.", "In our tests on oxides, the gap in r²SCAN with a U missed measured ones by 0.5 eV on average, and was about as often too wide as too narrow.", "r²SCAN+U can choose the wrong magnetic order, or give one to a crystal that really has none."], "caution": "Some of these results are doubtful; see the notes after them.", "structure": {"cell": {"a": 5.183, "b": 5.545, "c": 8.946, "beta": 125.41}, "sites": [["Y", "4e", 0.2316, 0.0727, 0.7492], ["Ni", "2a", 0, 0, 0], ["Al", "2d", 0.5, 0, 0.5], ["O", "4e", 0.1615, 0.1825, 0.452], ["O", "4e", 0.2569, 0.6974, 0.4528], ["O", "4e", 0.3445, 0.0248, 0.2491]], "relaxed_in": "r²SCAN+U (U = 2.4 eV on Ni)", "starting_structure": "a calculated one from the Alexandria database", "slab": {"atoms": 120, "thickness_A": 21.9, "surface_cell": {"a": 5.54, "b": 10.37, "gamma": 90.0}}}, "values": {"mean_surface_energy_J_per_m2": 1.66, "ionisation_energy_eV": [6.1, 6.3], "electron_affinity_eV": [5.26, 5.47], "ionisation_energy_hse06_eV": [6.99, 6.95], "electron_affinity_hse06_eV": [4.67, 4.63], "mean_tensile_surface_stress_averaged_over_directions_N_per_m": 1.3, "outer_atoms_move_out_from_slab_middle_A": [{"O": -0.06}, {"O": -0.14}], "moment_within_spheres_of_topmost_atoms_μB": [{"Ni": 1.64}, {"Ni": 1.02}], "their_moment_within_spheres_in_the_crystal_μB": [{"Ni": 1.02}, {"Ni": 1.02}]}, "ground_state": {"method": "r²SCAN+U", "program": "dft", "energy_above_hull_meV_per_atom": 32, "magnetic_order": "ferromagnetic", "kind_of_order_is_decided_in_this_method": false}, "notes_on_the_results": {"notes": ["Relaxing moves O atoms by up to 1.2 Å, so the values are of a face that has rearranged, and may no longer end as it was cut.", "In HSE06 the crystal and the slab may have their open shells in different states, so its band edges are less sure.", "The cut breaks 17.4 Y–O (2.27 to 2.54 Å), 7.0 Al–O (1.85 to 1.99 Å) and 7.0 Ni–O (1.89 to 2.10 Å) bonds per nm², for the two new faces together.", "In the slab's middle, the orbitals that have a U started from the crystal's own filling. Near its faces they went on from a thinner slab's, which had started from that too. The free atoms were slightly shaken. Some or all of the outer Ni ions ended in another filling than the crystal's. The outer ions' other fillings weren't searched, and one may lie lower.", "Another cut of this face, which the learned potential puts about as low or lower, wasn't calculated to the end or failed a check.", "The remaining notes are on the crystal's structure and ground state.", "The magnetic order is undecided, since the lowest states are too close to rank with confidence.", "The gap depends on the order: in r²SCAN+U and on the same k-points, another state, with opposed spins and no net moment, has a gap that is 0.19 eV wider."]}, "run_times": {"this_property": ["The learned potential PET-OMat, first guess at the structure, which DFT may not use (20 atoms): 15 s on 4 vCPUs (AMD EPYC).", "The learned potential PET-OMat, screening and relaxations of candidate slabs, 4 runs: from 89 s (at most 96 atoms, 1 face) to 3.8 min (at most 96 atoms, 14 faces) on 16 vCPUs, summing to 9.0 min.", "r²SCAN+U relaxation in a fixed cell, 8 runs (spin-polarised): from 29 s (20 atoms, 156 k-points, 5 steps) to 5.3 min (120 atoms, 12 k-points, cell with vacuum, 6 steps) on 16 vCPUs, summing to 19 min.", "r²SCAN+U single point, 15 runs (spin-polarised): from 10 s (20 atoms, 168 k-points) to 5.5 min (60 atoms, 110 k-points, cell with vacuum) on 16 vCPUs, summing to 22 min.", "r²SCAN+U single point with band energies, 3 runs (spin-polarised): from 6 s (20 atoms, 96 k-points, bands at 1 k-point) to 5.3 min (120 atoms, 18 k-points, bands at 22 k-points, cell with vacuum) on 16 vCPUs (AMD EPYC), summing to 7.0 min.", "r²SCAN+U single point with band energies (20 atoms, 36 k-points, bands at 1 k-point, spin-polarised): 8 s on 4 vCPUs (AMD EPYC).", "HSE06 single point with band energies (20 atoms, 36 k-points, bands at 5 k-points, spin-polarised): 56 s on 16 vCPUs (Intel Xeon).", "HSE06 single point (40 atoms, 12 k-points, spin-polarised, cell with vacuum): 24 min on 16 vCPUs (AMD EPYC).", "HSE06 single point (80 atoms, 6 k-points, spin-polarised, cell with vacuum): 54 min on 32 vCPUs (AMD EPYC).", "Together these used 51 vCPU-hours.", "These runs were for 4 cuts of its faces together."]}}